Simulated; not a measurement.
{"formula": "V2Ga", "space_group": "I4/mmm", "property": "magnetic moments under pressure", "method": {"name": "r²SCAN, from cells of slightly less and more volume with the shape and atoms relaxed, at 0 K", "program": "dft", "known_error": "In our tests of r²SCAN on three strongly magnetic metals, the net moment's fall with pressure was within 12% of the measured one in two of them, but three times too small in YFe₂, and in 29 crystals whose d ln m/d ln V was 1 or more, another meta-GGA found no magnetic order in half, and typically differed by a factor of two in the rest."}, "notes": ["r²SCAN can give V, Cr or Mn moments that are too large, or that the real metal lacks, and may then make it far too soft. In one test, on ten metals in which a third or more of the atoms were of those elements and had at least 1 μB, three bulk moduli were 24 to 43% below the measured ones, and the rest within 18%.", "The remaining notes are on the crystal's structure and ground state.", "r²SCAN can give a metal moments that are too large, or that the real one lacks, and can choose the wrong order."], "structure": {"cell": {"a": 3.151, "c": 8.426}, "sites": [["V", "4e", 0, 0, 0.3255], ["Ga", "2a", 0, 0, 0]], "relaxed_in": "r²SCAN", "starting_structure": "a calculated one, made by putting other elements into a structure from the Materials Project or the Crystallography Open Database and relaxing it with the learned potential PET-OMat"}, "values": {"log_moment_slope_with_log_volume": 8.34, "hydrostatic_bulk_modulus_GPa": 112}, "ground_state": {"method": "r²SCAN", "program": "dft", "energy_above_hull_meV_per_atom": 35, "magnetic_order": "antiferromagnetic"}, "notes_on_the_results": {"notes": ["With 2% less and more volume (steps of 0.02 in ln V), and the shape and atoms relaxed, in the same magnetic order, the pressure changes by +2.27 and −2.22 GPa, which is a bulk modulus of 112 GPa. Each 1% of volume changes a by 0.37% and c by 0.26%.", "The integral of the spin density's size, which is 0.84 μB per atom, changes by −19.61% when squeezed and by +13.74% when stretched, so d ln m/d ln V is 8.34."]}, "run_times": {"this_property": ["r²SCAN relaxation in a fixed cell, 7 runs (3 atoms, 5,400 k-points, spin-polarised): from 16 s (1 step) to 35 s (4 steps) on 16 vCPUs (AMD EPYC), summing to 3.0 min."]}}